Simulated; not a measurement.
{"formula": "Pd5AgP", "space_group": "P4/mmm", "property": "surface energy and work function", "of": {"face": "(1 0 1)", "termination": "half a plane of Pd, with Pd at 0.69 Å and Pd at 1.02 Å beneath it as cut"}, "method": {"name": "r²SCAN on a slab", "program": "dft", "known_error": "In our r²SCAN tests, work functions were 0.2 eV too low on average and up to 0.7 (37 faces of 16 crystals), and five elements' mean surface energies within 21% of measurement; compounds' are untested."}, "notes": ["The surface stress is rough: in our test on one face of a metal, it went from 0.8 to 1.9 N/m with the mesh and the thickness.", "The cut leaves half of one plane on each side, and a face that ends in a whole plane can have very different values.", "The cut breaks 28.8 Pd–Pd (2.78 to 2.85 Å), 12.8 Pd–Ag (2.78 to 2.85 Å) and 6.4 Pd–P (2.41 Å) bonds per nm², for the two new faces together.", "The slab is bare and stoichiometric. A learned potential (PET-OMat) chose its cut and starting positions, from which r²SCAN relaxed it. A reconstruction may have been missed, and no other thickness was tried."], "structure": {"cell": {"a": 3.931, "c": 6.917}, "sites": [["Pd", "1a", 0, 0, 0], ["Pd", "4i", 0, 0.5, 0.2992], ["Ag", "1c", 0.5, 0.5, 0], ["P", "1b", 0, 0, 0.5]], "relaxed_in": "r²SCAN", "starting_structure": "a calculated one from the Materials Project", "slab": {"atoms": 56, "thickness_A": 13.7, "surface_cell": {"a": 3.93, "b": 15.91, "gamma": 90.0}}}, "values": {"surface_energy_J_per_m2": 1.43, "work_function_eV": 4.55, "tensile_surface_stress_averaged_over_directions_N_per_m": 1.6, "outer_atoms_move_out_from_slab_middle_A": {"Pd": -0.16}}, "ground_state": {"method": "r²SCAN", "program": "dft", "energy_above_hull_meV_per_atom": 6, "magnetic_order": "none"}, "notes_on_the_results": {"notes": ["Another cut of this face gives 1.43 J/m², as the mean of its two sides."]}, "run_times": {"this_property": ["The learned potential PET-OMat, first guess at the structure, which DFT may not use (7 atoms): 7 s on 4 vCPUs (AMD EPYC).", "The learned potential PET-OMat, screening and relaxations of candidate slabs, 4 runs (at most 112 atoms): from 30 s (1 face) to 5.0 min (13 faces) on 16 vCPUs, summing to 6.7 min.", "r²SCAN relaxation in a fixed cell, 5 runs (cell with vacuum): from 69 s (28 atoms, 49 k-points, 4 steps) to 98 s (56 atoms, 30 k-points, 4 steps) on 16 vCPUs (AMD EPYC), summing to 6.6 min.", "r²SCAN single point, 8 runs: from 19 s (14 atoms, 10×10×10 k-mesh) to 1.8 min (56 atoms, 56 k-points, cell with vacuum) on 16 vCPUs (AMD EPYC), summing to 8.8 min.", "r²SCAN single point, 2 runs (7 atoms): 40 s (1,904 k-points) and 55 s (1,862 k-points) on 4 vCPUs (AMD EPYC).", "Together these used 6.0 vCPU-hours.", "These runs were for 5 cuts of its faces together."]}}